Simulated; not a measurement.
{"formula": "Cs2YCuBr6", "space_group": "Fm-3m", "property": "spin–orbit splittings at the band edges", "method": {"name": "r²SCAN with spin–orbit coupling", "program": "dft", "known_error": "In our tests on 11 semiconductors with no atom heavier than tellurium, r²SCAN's split-off energies were typically 5% under the measured ones (in Carrier and Wei, arXiv:cond-mat/0403409), while its gaps are usually too narrow, and its spin splittings have had only one test against measurement (Sakano et al., arXiv:1205.3005)."}, "notes": ["The bands, and so the gap, were made self-consistent with spin–orbit coupling, with no atom moved.", "The crystal has an inversion, which with time reversal keeps every level twofold, so no band's spins are split.", "The remaining notes are on the crystal's structure and ground state.", "r²SCAN binds monovalent Cu in halides too weakly against divalent Cu and the metal, by 0.3 to 0.5 eV for each Cu atom in our tests against measurement. So it makes the real CuCl, CuBr and CuI unstable, and halides with less Cu too stable.", "r²SCAN+rVV10 puts Cu's and Ag's filled d levels too high, so such a compound's gap is typically 1 to 2 eV too narrow, and can close."], "structure": {"cell": {"a": 10.871}, "sites": [["Cs", "8c", 0.25, 0.25, 0.25], ["Y", "4a", 0, 0, 0], ["Cu", "4b", 0.5, 0.5, 0.5], ["Br", "24e", 0.2556, 0, 0]], "relaxed_in": "r²SCAN+rVV10", "starting_structure": "a calculated one from the Materials Project"}, "values": {"r²SCAN_gap_without_the_coupling_eV": 2.67, "r²SCAN_gap_with_the_coupling_eV": 2.65, "valence_top_at": "L", "conduction_bottom_at": "X", "valence_spin_splitting_meV": 0, "valence_spin_splitting_coefficient_α_eV_Å": 0, "conduction_spin_splitting_meV": 0, "conduction_spin_splitting_coefficient_α_eV_Å": 0}, "ground_state": {"method": "r²SCAN+rVV10", "program": "dft", "energy_above_hull_meV_per_atom": 29, "magnetic_order": "none"}, "notes_on_the_results": {"notes": ["Without the coupling, neither edge is a threefold level that lies clear of the other bands, so no split-off energy is given."]}, "run_times": {"this_property": ["r²SCAN single point, 2 runs (10 atoms): 6 s (3×3×3 k-mesh) and 7 s (5×5×5 k-mesh) on 4 vCPUs (Intel Xeon).", "r²SCAN single point with band energies, 4 runs (10 atoms, 3×3×3 k-mesh): from 9 s (bands at 6 k-points) to 12 s (bands at 22 k-points) on 4 vCPUs (Intel Xeon), summing to 39 s.", "r²SCAN+SOC single point with band energies (10 atoms, 3×3×3 k-mesh, with a search for the band edges over many further k-points): 11 s on 16 vCPUs (Intel Xeon).", "Together these used 6.4 vCPU-minutes."]}}